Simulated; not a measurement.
{"formula": "Y5Ru2Sn", "space_group": "I4/mcm", "property": "orbital make-up of the electronic states", "method": {"name": "r²SCAN, with Löwdin's projections of the states", "program": "our DFT code", "known_error": "In our tests on 61 crystals, our DFT code and VASP agreed within 0.05 eV on a centre and 1 point on a share nine times in ten, but another choice of orbitals often changes a share by 10 to 60% of itself, and typically moves a centre by 0.1 eV, or by 0.3 for an early metal's d and 0.7 for a metal's p."}, "notes": ["Our DFT code projects the states on free atoms' orbitals, made orthogonal by Löwdin's method, and our own script averages over energy, so counts and shares are approximate.", "A shell's centre is the mean energy of the middle 80% of its filled states, over all its element's atoms, and its marks are the means around their 10% and 90% points. Its count includes its share of the bonds, so a formally empty shell has one too.", "Energies are from the Fermi level, and states are counted down to −12 eV, or −17 for Y 4d, Sn 5s and Sn 5p. A shell may have gaps between its marks, so its centre is a mean and needn't be a level. Weight in a distant band can pull a mark far out, and the centre too.", "Densities of states are of both spins, and are converged to about 5%, except beside narrow peaks and in dips. Those at the Fermi level are averaged over about 0.1 eV, so beside a steep edge they take in its tail.", "The rest of the states lies in shells that aren't named, such as most elements' outer s, or in no orbital, as between the atoms. Most metals' empty p shells aren't projected on, so their neighbours' counts and shares take in part of that weight.", "The d shell of Y is wide enough to take in part of the neighbours' states, so its weight in the filled states and at the Fermi level can be too high.", "These states are calculated without spin–orbit coupling, which would split Sn 5p."], "caution": "The crystal's structure or ground state is in some doubt; see the notes after the results.", "values": {"filled_shells": {"Y 4d": {"electrons_per_atom": 1.9, "centre_eV": -1.91, "lower_mark_eV": -3.5, "upper_mark_eV": -0.4}, "Ru 4d": {"electrons_per_atom": 7.6, "centre_eV": -1.9, "lower_mark_eV": -2.9, "upper_mark_eV": -1.0}, "Sn 5s": {"electrons_per_atom": 1.4, "centre_eV": -7.65, "lower_mark_eV": -7.9, "upper_mark_eV": -5.6}, "Sn 5p": {"electrons_per_atom": 3.3, "centre_eV": -2.18, "lower_mark_eV": -3.6, "upper_mark_eV": -0.8}}, "states_at_the_fermi_level_per_eV_per_atom": 0.77, "mean_states_per_eV_per_atom_in_ranges_from_the_fermi_level": {"−1.5 to 0 eV": 0.87, "−0.3 to 0 eV": 0.65, "0 to 0.3 eV": 0.89, "0 to 1.5 eV": 1.0}, "shares_at_the_fermi_level_percent": {"Y 4d": 61, "Ru 4d": 17, "Sn 5p": 6, "the rest": 16}, "states_at_the_fermi_level_per_eV_per_atom_of_its_element": {"Y 4d": 0.75, "Ru 4d": 0.51, "Sn 5s": 0.017, "Sn 5p": 0.39}}, "structure": {"cell": {"a": 7.693, "c": 13.709}, "sites": [["Y", "4c", 0, 0, 0], ["Y", "16l", 0.1601, 0.6601, 0.1336], ["Ru", "8h", 0.3611, 0.8611, 0], ["Sn", "4a", 0, 0, 0.25]], "relaxed_in": "r²SCAN", "starting_structure": "a calculated one from the Alexandria database"}, "ground_state": {"method": "r²SCAN", "program": "our DFT code", "energy_above_hull_meV_per_atom": 22, "magnetic_order": "ferromagnetic", "kind_of_order_is_decided_in_this_method": false}, "notes_on_the_results": {"notes": ["Within 1.5 eV of the Fermi level the density of states, per eV and atom and averaged over about 0.1 eV, is highest (1.78) at −1.15 eV. Within 1.5 eV of the Fermi level it is lowest (0.31) at −0.60 eV.", "The remaining notes are on the crystal's structure and ground state.", "The magnetic order is undecided, since the lowest states are too close to rank with confidence. DFT often gives a metal weak moments that the real one lacks, so this one's may not be real."]}, "run_times": {"this_property": ["Our DFT code, r²SCAN single point with density of states (16 atoms, 6×6×6 k-mesh, 10×10×10 k-mesh for the density of states, spin-polarised): 84 s on 16 vCPUs (AMD EPYC)."]}}